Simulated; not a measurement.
{"formula": "Hf5Ge2Si2", "space_group": "Cmce", "property": "orbital make-up of the electronic states", "method": {"name": "r²SCAN, with Löwdin's projections of the states", "program": "our DFT code", "known_error": "In our tests on 61 crystals, our DFT code and VASP agreed within 0.05 eV on a centre and 1 point on a share nine times in ten, but another choice of orbitals often changes a share by 10 to 60% of itself, and typically moves a centre by 0.1 eV, or by 0.3 for an early metal's d and 0.7 for a metal's p."}, "notes": ["Our DFT code projects the states on free atoms' orbitals, made orthogonal by Löwdin's method, and our own script averages over energy, so counts and shares are approximate.", "A shell's centre is the mean energy of the middle 80% of its filled states, over all its element's atoms, and its marks are the means around their 10% and 90% points. Its count includes its share of the bonds, so a formally empty shell has one too.", "Energies are from the Fermi level, and states are counted down to −17 eV. A shell may have gaps between its marks, so its centre is a mean and needn't be a level. Weight in a distant band can pull a mark far out, and the centre too.", "Densities of states are of both spins, and are converged to about 5%, except beside narrow peaks and in dips. Those at the Fermi level are averaged over about 0.1 eV, so beside a steep edge they take in its tail.", "The rest of the states lies in shells that aren't named, such as most elements' outer s, or in no orbital, as between the atoms. Most metals' empty p shells aren't projected on, so their neighbours' counts and shares take in part of that weight.", "These states are calculated without spin–orbit coupling, which would split Hf 5d."], "values": {"filled_shells": {"Hf 5d": {"electrons_per_atom": 3.1, "centre_eV": -2.35, "lower_mark_eV": -6.9, "upper_mark_eV": -0.3}, "Ge 4s": {"electrons_per_atom": 1.3, "centre_eV": -8.94, "lower_mark_eV": -10.0, "upper_mark_eV": -6.0}, "Ge 4p": {"electrons_per_atom": 3.0, "centre_eV": -2.78, "lower_mark_eV": -5.1, "upper_mark_eV": -1.2}, "Si 3p": {"electrons_per_atom": 2.9, "centre_eV": -3.46, "lower_mark_eV": -6.4, "upper_mark_eV": -1.7}}, "states_at_the_fermi_level_per_eV_per_atom": 0.58, "mean_states_per_eV_per_atom_in_ranges_from_the_fermi_level": {"−1.5 to 0 eV": 0.56, "−0.3 to 0 eV": 0.65, "0 to 0.3 eV": 0.49, "0 to 1.5 eV": 0.43}, "shares_at_the_fermi_level_percent": {"Hf 5d": 80, "Ge 4p": 8, "Si 3p": 4, "Ge 4s": 1, "the rest": 7}, "states_at_the_fermi_level_per_eV_per_atom_of_its_element": {"Hf 5d": 0.83, "Ge 4s": 0.014, "Ge 4p": 0.2, "Si 3p": 0.1}}, "structure": {"cell": {"a": 13.486, "b": 7.048, "c": 7.008}, "sites": [["Hf", "4a", 0, 0, 0], ["Hf", "16g", 0.1337, 0.1683, 0.3323], ["Ge", "8d", 0.2054, 0, 0], ["Si", "8f", 0, 0.1262, 0.6255]], "relaxed_in": "r²SCAN", "starting_structure": "a calculated one from the Alexandria database"}, "ground_state": {"method": "r²SCAN", "program": "our DFT code", "energy_above_hull_meV_per_atom": 19, "magnetic_order": "none"}, "notes_on_the_results": {"notes": ["Within 1.5 eV of the Fermi level the density of states, per eV and atom and averaged over about 0.1 eV, is highest (0.83) at the lower end of that range. Within 1.5 eV of the Fermi level it is lowest (0.24) at +0.55 eV."]}, "run_times": {"this_property": ["Our DFT code, r²SCAN single point with density of states (18 atoms, 180 k-points, 1,210-point k-mesh for the density of states): 3.1 min on 16 vCPUs (Intel Xeon)."]}}